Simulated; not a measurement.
{"formula": "BaSrNiCu", "space_group": "R3m", "property": "one free layer's structure and bands, and the energy to peel it off the crystal", "method": {"name": "r²SCAN+rVV10", "program": "dft", "known_error": "Layers with moments or a Hubbard U are all but untested against measurement, and in our tests of r²SCAN+rVV10 on others its exfoliation energies lay within the wide scatter of measurements for three crystals and 35% under the one measurement for a fourth, and of gapless layers only graphene has been compared, whose work function it put 0.3 eV too low."}, "notes": ["The layer is polar, so its work functions are for its lower face and then its upper one, by the heights in its structure.", "The layer's values leave out spin–orbit coupling.", "r²SCAN can give a metal moments that the real one lacks, so the layer's may be false, and so may the bands that it has with them.", "The layer was relaxed with about 14 Å of vacuum between its images, keeping its symmetry, and wasn't tested for distortions or unstable vibrations. Its cell is converged to about 0.3% by its stress, with any steps made between relaxations in fixed cells.", "The space group and the ground state are the bulk crystal's, as are the sizes of the errors in the later notes, though their warnings about the method hold for the layer too."], "caution": "Some of these results are doubtful; see the notes after them.", "structure": {"free_layer": {"layer_group_in_its_standard_setting": "p3m1", "cell": {"a": 4.261, "b": 4.261, "gamma": 120.0}, "columns": ["element", "x", "y", "height_Å"], "atoms": [["Ba", 0.0, 0.0, -1.968], ["Sr", 0.0, 0.0, 1.968], ["Ni", 0.6667, 0.3333, 0.05], ["Cu", 0.3333, 0.6667, 0.097]], "relaxed_in": "r²SCAN+rVV10"}, "bulk_crystal": {"cell": {"a": 4.234, "c": 24.2}, "sites": [["Ba", "3a", 0, 0, 0], ["Sr", "3a", 0, 0, 0.1664], ["Ni", "3a", 0, 0, 0.7518], ["Cu", "3a", 0, 0, 0.4201]], "relaxed_in": "r²SCAN+rVV10", "starting_structure": "a calculated one from the Alexandria database"}}, "values": {"exfoliation_energy_meV_per_Å2": 42.3, "exfoliation_energy_meV_per_atom": 164, "layer_band_gap_eV": 0.0, "layer_states_at_fermi_level_per_eV_per_atom": 0.83, "layer_work_function_eV": [2.73, 2.81], "layer_step_in_vacuum_level_eV": 0.07, "layer_magnetic_order": "ferromagnetic", "layer_net_moment_μB_per_formula_unit": 0.53, "layer_thickness_between_outermost_nuclei_Å": 3.94, "layer_strain_when_freed_percent": 0.6, "layer_spacing_in_the_crystal_Å": 8.07, "shortest_contact_between_layers_Å": 4.72}, "ground_state": {"method": "r²SCAN+rVV10", "program": "dft", "energy_above_hull_meV_per_atom": 40, "magnetic_order": "none"}, "notes_on_the_results": {"notes": ["Those differ slightly, which adds to the error of any difference between the runs, and can by itself fail a check.", "Unlike the crystal, the free layer has moments, from a start with parallel spins, which alone was tried.", "The shortest contact between the crystal's layers is Ba–Sr, which may be partly a chemical bond, unlike those in the van der Waals crystals of our tests."]}, "run_times": {"this_property": ["r²SCAN+rVV10 single point, 3 runs (4 atoms, 1,521 k-points): 54 to 71 s each on 4 vCPUs (AMD EPYC), summing to 3.1 min.", "r²SCAN+rVV10 single point (4 atoms, 1,521 k-points): 43 s on 16 vCPUs (AMD EPYC).", "r²SCAN+rVV10 single point, 4 runs (4 atoms, 169 k-points, cell with vacuum): from 29 s to 1.8 min (spin-polarised) on 4 vCPUs (AMD EPYC), summing to 5.3 min.", "r²SCAN+rVV10 relaxation in a fixed cell, 4 runs (4 atoms, 169 k-points, spin-polarised, cell with vacuum): from 55 s to 2.0 min (both of those: 3 steps) on 16 vCPUs (AMD EPYC), summing to 5.5 min.", "r²SCAN+rVV10 single point with band energies (4 atoms, 169 k-points, bands at 115 k-points, spin-polarised, cell with vacuum): 56 s on 16 vCPUs (AMD EPYC).", "Together these used 2.5 vCPU-hours."]}}